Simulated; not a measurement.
{"formula": "Sc3Cu4Ga2", "space_group": "P-3m1", "property": "relaxed structure and formation energy", "method": {"name": "r²SCAN", "program": "dft", "known_error": "On alloys and other crystals with few anions or none in our tests, it missed measured formation enthalpies by 0.05 eV per atom and volumes by 1.5% on average. Its competing phases and elements may have used any of our builds. Put on one zero, their energies agreed within 0.13 meV per atom in nine of ten, but about one magnetic run in fifty ended in another state."}, "notes": ["A learned potential took the relaxation's first steps, and DFT finished it. No distortion of lower symmetry was looked for, except any that an order of spins or orbitals brings, so the crystal may be unstable against one.", "The hull is built from a list of measured and predicted phases of these elements, in the same method. Most of those were relaxed by a learned potential and then loosely by DFT, which in a few left the potential's cell as it was.", "In our tests the cohesive energies of 22 transition metals missed by 0.4 eV per atom on average, and a compound carries its elements' errors in proportion.", "The states at the Fermi level are averaged over about 0.1 eV.", "A label such as Sc1 counts that element's sites, in the structure's order.", "The formation energy is relative to hcp Sc (ferromagnetic in r²SCAN, unlike the real metal; the moments lower that metal by about 40 meV per Sc atom), fcc Cu and α-Ga."], "values": {"formation_energy_eV_per_atom": -0.369, "energy_above_hull_meV_per_atom": 86, "cohesive_energy_eV_per_atom": 4.07, "band_gap_eV": 0.0, "states_at_fermi_level_per_eV_per_atom": 0.33, "unenhanced_sommerfeld_coefficient_mJ_per_K2_per_mol_of_atoms": 0.79, "density_g_per_cm3": 6.35, "volume_Å3_per_atom": 15.35, "magnetic_order": "none", "dimensions_of_bonding": 3, "is_polar": false, "nearest_neighbours_Å": {"Cu–Ga": 2.49, "Cu–Cu": 2.57, "Sc–Cu": 2.61}, "neighbours": {"Sc1": "8 Cu (6 at 2.64 and 2 at 2.78 Å) and 6 Ga at 3.15 Å", "Sc2": "7 Cu (3 at 2.61, 1 at 2.64 and 3 at 3.28 Å), 4 Ga (3 at 2.95 and 1 at 3.00 Å) and 3 Sc at 2.98 Å", "Cu1": "1 Cu at 2.57 Å, 7 Sc (3 at 2.61, 1 at 2.78 and 3 at 3.28 Å) and 3 Ga at 2.73 Å", "Cu2": "4 Ga (1 at 2.49 and 3 at 2.81 Å), 4 Sc at 2.64 Å and 3 Cu at 2.88 Å", "Ga": "7 Cu (1 at 2.49, 3 at 2.73 and 3 at 2.81 Å) and 7 Sc (3 at 2.95, 1 at 3.00 and 3 at 3.15 Å)"}, "lowest_mixture_of_other_formulas": [{"formula": "ScCuGa", "space_group": "Imm2", "share_of_atoms": 0.667, "formation_energy_eV_per_atom": -0.561, "structure_is_from": "Alexandria"}, {"formula": "ScCu2", "space_group": "I4/mmm", "share_of_atoms": 0.333, "formation_energy_eV_per_atom": -0.245, "structure_is_from": "the Materials Project"}], "energy_above_that_mixture_meV_per_atom": 86}, "structure": {"cell": {"a": 4.429, "c": 8.134}, "sites": [["Sc", "1a", 0, 0, 0], ["Sc", "2d", "1/3", "2/3", 0.4054], ["Cu", "2c", 0, 0, 0.3421], ["Cu", "2d", "1/3", "2/3", 0.081], ["Ga", "2d", "1/3", "2/3", 0.7744]], "relaxed_in": "r²SCAN", "before_relaxation": {"source": "a calculated one from the Alexandria database", "space_group": "P-3m1", "cell": {"a": 4.478, "c": 8.202}, "sites": [["Sc", "1a", 0, 0, 0], ["Sc", "2d", "1/3", "2/3", 0.4057], ["Cu", "2c", 0, 0, 0.3424], ["Cu", "2d", "1/3", "2/3", 0.0804], ["Ga", "2d", "1/3", "2/3", 0.7724]]}}, "notes_on_the_results": {"notes": ["Another structure of this formula, one from Alexandria in space group C2/m, lies 54 meV per atom below the crystal. That structure has a formation energy of −0.423 eV per atom and 16.1 Å³ per atom, and is listed with 9 atoms in its primitive cell. On its own mesh of k-points, that structure's gap is zero in r²SCAN.", "No lower state came from starting with parallel spins."]}, "run_times": {"relaxation_and_ground_state": ["The learned potential PET-MAD, first guess at the structure, which DFT may not use (9 atoms): 8 s on 4 vCPUs (AMD EPYC).", "r²SCAN single point, 5 runs (9 atoms): from 7 s (288 k-points, light settings) to 29 s (726 k-points) on 4 vCPUs (Intel Xeon), summing to 82 s.", "r²SCAN relaxation (9 atoms, 375 k-points, 5 steps): 6 s on 16 vCPUs (AMD EPYC).", "r²SCAN single point with band energies (9 atoms, 375 k-points, bands at 208 k-points): 11 s on 16 vCPUs (Intel Xeon).", "Together these used 11 vCPU-minutes."]}}